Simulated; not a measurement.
{"formula": "Au2TiTe3", "space_group": "C2/m", "property": "refractive index and optical absorption", "method": {"name": "r²SCAN+rVV10 by independent particles, moved to HSE06's gap, without excitons, local fields, phonons or spin–orbit coupling", "program": "dft"}, "notes": ["Coordinates of k are in the reciprocal axes of the conventional cell.", "The remaining notes are on the crystal's structure and ground state.", "Without spin–orbit coupling, a narrow gap in r²SCAN+rVV10 of a compound of Sb, Te, Hg or Tl can be too wide as well as too narrow."], "caution": "Some of these results are doubtful; see the notes after them.", "structure": {"cell": {"a": 20.279, "b": 4.127, "c": 7.337, "beta": 94.14}, "sites": [["Au", "4i", 0.0457, 0, 0.1565], ["Au", "4i", 0.2947, 0, 0.5498], ["Ti", "4i", 0.3538, 0, 0.9318], ["Te", "4i", 0.0983, 0, 0.8307], ["Te", "4i", 0.2437, 0, 0.1884], ["Te", "4i", 0.4244, 0, 0.6203]], "relaxed_in": "r²SCAN+rVV10", "starting_structure": "a guess, made by putting other elements into another crystal's structure, and relaxing or resizing it with learned potentials"}, "values": {"refractive_index_at_589_nm": null, "onset_of_direct_absorption_at_1_per_μm_eV": null}, "ground_state": {"method": "r²SCAN+rVV10", "program": "dft", "energy_above_hull_meV_per_atom": 67, "magnetic_order": "none"}, "notes_on_the_results": {"notes": ["The unshifted direct gap is under 0.15 eV. The dipoles grow as one over that gap, and a shift doesn't shrink them, so the absorption near the edge can be far too high. So none of the figures in these notes is given as a value.", "Optical spectrum by independent particles, in the DFT code with r²SCAN+rVV10, without excitons, local fields, phonons or spin–orbit coupling. Every transition is moved up by 0.48 eV, which makes the least direct gap 0.58 eV, as in HSE06. The band gap in HSE06 is 0.41 eV, and without phonons nothing is absorbed between the two.", "The transition across r²SCAN+rVV10's least direct gap, at the zone-boundary point k = (1, 0, 0), is weak: its Kane energy 2|p|²/m is 0.31 eV, as a mean over polarisations. The first one at that point whose mean Kane energy is 1 eV or more lies 0.40 eV higher.", "Averaged over polarisations, absorption reaches 1 per μm (10⁴ cm⁻¹) at 0.58 eV, which is 0.17 eV above the band gap of 0.41 eV, and 10 per μm at 0.99 eV. At 589 nm (2.10 eV) it is 42 per μm.", "Some polarisation reaches 1 per μm at 0.58 eV, and at 0.71 eV all of them do, a spread of 0.12 eV. The first polarisation lies along b and the last at 38° from c, 90° apart.", "Up to 8 eV, the mean ε₂, smoothed by 0.1 eV, has a peak of 17 at 2.6 eV.", "With the ions held, the mean permittivity is 21.44 in the static limit, for a long-wave index of 4.63 and a birefringence of 0.555. At 589 nm the mean refractive index is 4.04 (3.52 along b, 4.18 at 42° from c and 4.36 at 38° from a), with a birefringence of 0.840. That photon's energy lies above the direct gap, so the index there is the real part of a complex one, and can change fast with the wavelength. The mean index doesn't rise from 656 nm to 486, where it is 4.14 and 3.74, so it has no Abbe number.", "Sunlight (AM1.5G) offers 66.9 mA/cm² above the band gap of 0.41 eV, of which a film 500 nm thick on a mirror, with no reflection at its front, absorbs 62.8 by direct transitions. With only the radiative loss of a perfect absorber with that gap, the film's efficiency would be 9.4%.", "The shift exceeds the gap that it corrects, so the strength of the absorption near the edge is uncertain. If p, d or f levels of Au and Te form a band edge, spin–orbit coupling mixes them, which can brighten a weak or forbidden transition, though not one that parity forbids, and can shrink the spread between polarisations."], "on_the_method": {"known_error": "Our tests don't cover a spectrum that fails its checks."}}, "run_times": {"this_property": ["HSE06 single point with band energies, 4 runs (12 atoms, 64 k-points): from 43 s to 57 s (both of those: bands at 11 k-points) on 16 vCPUs (AMD EPYC), summing to 3.6 min.", "HSE06 single point (12 atoms, 64 k-points): 40 s on 16 vCPUs (AMD EPYC).", "r²SCAN+rVV10 single point with independent-particle optics (12 atoms, 135 k-points, 164 bands, k·p interpolation between the k-points): 36 s on 16 vCPUs (AMD EPYC).", "r²SCAN+rVV10 single point with independent-particle optics (12 atoms, 135 k-points, 1 k-point for the optics, 26 empty bands): 21 s on 16 vCPUs (AMD EPYC).", "Together these used 83 vCPU-minutes."]}}